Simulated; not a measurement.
{"formula": "C24H30Ho2O18P6", "space_group": "P-1", "property": "Bader charges", "method": {"name": "r²SCAN+rVV10, with Bader's analysis of the density", "program": "our DFT code", "known_error": "In our tests on ten compounds of lanthanides with 4f in the core, our DFT code's charge on the lanthanide was 0.03 to 0.08 e higher than VASP's, and no other element's differed by more."}, "notes": ["Sites are numbered by element in the order of the structure's list, and are given only where an element's atoms differ by 0.05 e or more.", "A Bader charge is not an oxidation state: in a salt it's usually smaller, and in an alloy it also counts how the atoms share the space.", "Our own script averages the atoms' charges, and gives any maximum of the density on a bond between two like atoms of a non-metal or metalloid to those atoms.", "The remaining notes are on the crystal's structure and ground state.", "Ho is calculated as trivalent, with its 4f electrons held in the core, so their moment and levels are left out. Its PAW file is pslibrary's, regenerated with an added f projector that was set by agreement with VASP.", "The gap in r²SCAN+rVV10 is usually too narrow, but the 4f levels that are left out, above all Pr's and Tb's, can really lie inside a wide gap, and make the real one narrower still."], "values": {"mean_charges_e": {"Ho": 2.34, "H": 0.18, "C": -0.2, "P": 3.66, "O": -1.52}, "charges_of_unlike_sites_e": {"H1": 0.05, "H2": 0.66, "H3": 0.04, "H4": 0.05, "H5": 0.07, "H6": 0.04, "H7": 0.06, "H8": 0.08, "H9": 0.07, "H10": 0.66, "H11": 0.07, "H12": 0.09, "H13": 0.67, "H14": 0.05, "H15": 0.06, "C1": -0.04, "C2": -0.04, "C3": -0.02, "C4": -0.69, "C5": -0.05, "C6": -0.69, "C7": -0.03, "C8": -0.02, "C9": -0.04, "C10": -0.01, "C11": -0.69, "C12": -0.04, "O1": -1.55, "O2": -1.47, "O3": -1.55, "O4": -1.54, "O5": -1.55, "O6": -1.55, "O7": -1.55, "O8": -1.47, "O9": -1.46}, "mean_basin_volumes_Å3": {"Ho": 13.3, "H": 5.5, "C": 10.6, "P": 3.5, "O": 17.9}}, "structure": {"cell": {"a": 8.88, "b": 9.276, "c": 12.012, "alpha": 67.93, "beta": 70.11, "gamma": 65.03}, "sites": [["Ho", "2i", 0.1601, 0.1994, 0.0061], ["H", "2i", 0.0364, 0.7506, 0.4955], ["H", "2i", 0.1015, 0.9355, 0.781], ["H", "2i", 0.0885, 0.8644, 0.6084], ["H", "2i", 0.1269, 0.3937, 0.316], ["H", "2i", 0.1696, 0.5385, 0.6972], ["H", "2i", 0.1821, 0.0794, 0.4355], ["H", "2i", 0.2465, 0.7406, 0.3051], ["H", "2i", 0.2926, 0.592, 0.2285], ["H", "2i", 0.3042, 0.2518, 0.6014], ["H", "2i", 0.3306, 0.8383, 0.9969], ["H", "2i", 0.3833, 0.4271, 0.7068], ["H", "2i", 0.3693, 0.956, 0.7034], ["H", "2i", 0.4153, 0.6584, 0.8953], ["H", "2i", 0.3983, 0.47, 0.4334], ["H", "2i", 0.42, 0.1842, 0.3158], ["C", "2i", 0.0195, 0.6405, 0.4979], ["C", "2i", 0.0718, 0.4407, 0.3966], ["C", "2i", 0.0929, 0.5831, 0.3932], ["C", "2i", 0.1899, 0.6753, 0.2804], ["C", "2i", 0.2214, 0.8369, 0.561], ["C", "2i", 0.2844, 0.5485, 0.704], ["C", "2i", 0.2736, 0.9585, 0.4646], ["C", "2i", 0.3387, 0.6806, 0.5989], ["C", "2i", 0.4379, 0.2268, 0.5567], ["C", "2i", 0.4442, 0.9289, 0.4051], ["C", "2i", 0.5008, 0.9381, 0.698], ["C", "2i", 0.5092, 0.6509, 0.5387], ["P", "2i", 0.056, 0.8292, 0.1767], ["P", "2i", 0.2397, 0.5809, 0.8518], ["P", "2i", 0.4871, 0.0647, 0.1548], ["O", "2i", 0.0171, 0.2557, 0.8662], ["O", "2i", 0.0891, 0.0547, 0.7444], ["O", "2i", 0.0993, 0.7474, 0.8596], ["O", "2i", 0.157, 0.9326, 0.0729], ["O", "2i", 0.1911, 0.4386, 0.9494], ["O", "2i", 0.3029, 0.1143, 0.1522], ["O", "2i", 0.3959, 0.0951, 0.8781], ["O", "2i", 0.4137, 0.5796, 0.8586], ["O", "2i", 0.4405, 0.7915, 0.9403]], "relaxed_in": "r²SCAN+rVV10", "starting_structure": "a measured one from the Crystallography Open Database"}, "ground_state": {"method": "r²SCAN+rVV10", "program": "our DFT code", "energy_above_hull_meV_per_atom": 85, "magnetic_order_without_4f_moments": "none"}, "notes_on_the_results": {"notes": ["The basins leave out 3% of the cell, where the density is under 0.001 electrons per bohr³."]}, "run_times": {"this_property": ["Our DFT code, r²SCAN+rVV10 single point with Bader charges (80 atoms, 60 k-points): 93 s on 16 vCPUs (AMD EPYC)."]}}